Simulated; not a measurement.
{"formula": "MgAl2Se4", "space_group": "R-3m", "property": "point defect", "of": {"defect": "N on Se's site", "site": ["Se", "6c", 0, 0, 0.1234]}, "method": {"name": "r²SCAN+rVV10 supercell at one k-point, searched from several starting structures in PBEsol, corrected for its size, and set against HSE06's band edges", "program": "VASP 6.6.1, with our DFT code for the band edges and the permittivity, and pydefect 0.10.1 for the correction", "known_error": "Twenty-four acceptors' levels were 0.26 eV from measured ones on average, and mostly too deep; formation energies were 0.5 eV off for Schottky and Frenkel pairs, nearly all in halides, and a like calculation of neutral oxygen vacancies was 0.8 eV off."}, "notes": ["Charges from +1 to −1 were calculated, in a supercell of 49 atoms whose images lie 10.3 Å apart. There, at one mean-value k-point, away from Γ, VASP relaxed eleven defect structures with PBEsol, and then, with r²SCAN+rVV10, the best at each charge that the defect held. A relaxation stops, often at its first step in the second functional, once it is predicted to gain under 4 meV more in the first or 8 meV in the second, and that gain is counted. One that runs out of steps may have up to 50 meV left. The size correction (after Kumagai and Oba) uses a static permittivity of 6.4 to 9.0 by axis. Of two sites it is on the one that is lowest at a charge of −1, by 0.44 eV in PBEsol. Its other charges were started only there, and on another site its levels may differ.", "N₂ is taken as no richer than at 1000 K and 1 bar, and all else is at 0 K.", "Only the nearest neighbours are listed, so longer bonds may be left out.", "The remaining notes are on the crystal's structure and ground state.", "The gap in r²SCAN+rVV10 is typically 20 to 30% too narrow, by our tests."], "caution": "Some of these results are doubtful; see the notes after them.", "values": {"host_band_gap_eV": 2.08, "stable_charges": [0, -1], "further_charges_may_be_stable": true, "transition_levels": [{"charges": "0/-1", "above_valence_band_eV": null, "below_conduction_band_eV": null}], "formation_energy_with_fermi_level_at_valence_band_top_eV": {"0": null, "-1": 2.55}, "formation_energy_with_fermi_level_in_mid_gap_eV": 1.51, "growth_for_these_energies": {"favours_the_defect": "most", "chemical_potentials_from_elements_at_0_K_eV": {"N": -1.03, "Se": -0.11}, "in_equilibrium_with": ["N₂ gas at 1000 K and 1 bar", "solid Al₂Se₃ (structure by analogy)", "solid AlN from the Materials Project"]}}, "structure": {"cell": {"a": 3.875, "c": 38.693}, "sites": [["Mg", "3a", 0, 0, 0], ["Al", "6c", 0, 0, 0.2372], ["Se", "6c", 0, 0, 0.1234], ["Se", "6c", 0, 0, 0.2962]], "relaxed_in": "r²SCAN+rVV10", "starting_structure": "a calculated one from the Materials Project"}, "ground_state": {"method": "r²SCAN+rVV10", "program": "our DFT code", "energy_above_hull_meV_per_atom": 23, "magnetic_order": "none"}, "notes_on_the_results": {"notes": ["Aligned by the mean electrostatic potential, HSE06's valence-band top lies 0.32 eV below r²SCAN+rVV10's, and its conduction-band bottom 0.03 eV above r²SCAN+rVV10's, whose gap is 1.73 eV with the supercell's settings. Unless it is said below, a deep level stays put while those edges move, so its depth changes by that edge's shift.", "The level (0/−1) isn't settled: at a charge of 0, no state was found that holds its hole, but with a calculated band mass of 2.4 free-electron masses that would be bound too tightly for a hydrogen-like model. It isn't known whether the defect can turn positive.", "At a charge of −1, it has 3 Al at 1.85 Å, where Se had 3 Al at 2.47 Å, and lies 0.6 Å off the site.", "These energies put the crystal 3 meV per atom above its competing phases of other formulas, which is within the functional's error, so it is taken as level with them, which narrows the chemical potentials' range or fixes them.", "These further numbers aren't settled. By r²SCAN+rVV10's own states, at +1, 0 and −1, (0/−1) lies 3.23 eV inside the valence band. A level so far inside a band says little of the defect, since one of its two states is then far from the lowest at its charge.", "These numbers aren't settled, and are only for information. With the Fermi level at the valence-band top, the formation energy came out at 2.30 eV or less at a charge of 0. A bound isn't a run's energy, but that of the next charge with a weakly bound carrier added.", "With the Fermi level at the valence-band top, the formation energy is 4.03 eV at a charge of +1. By these runs that charge is never stable, and in a larger cell the defect may not keep it.", "The remaining notes are on the crystal's structure and ground state.", "The crystal lies 23 meV per atom above another structure of this formula, one built by analogy with a form of ZnAl₂Se₄, in space group I-4."]}, "run_times": {"this_property": ["Our DFT code, r²SCAN single point, 2 runs (7 atoms): 10 s (256 k-points) and 11 s (64 k-points) on 4 vCPUs.", "Our DFT code, r²SCAN single point with band energies, 3 runs (7 atoms): from 6 s (128 k-points, bands at 4 k-points) to 9 s (64 k-points, bands at 59 k-points) on 4 vCPUs, summing to 23 s.", "Our DFT code, HSE06 single point with band energies (7 atoms, 64 k-points, bands at 2 k-points): 21 s on 16 vCPUs (AMD EPYC).", "Our DFT code, r²SCAN DFPT Γ-point phonons, permittivity and Born charges with their ground state (7 atoms, 98 k-points, 392-point k-mesh for the density and further k-points of its own for the field's response): 3.4 min on 4 vCPUs (Intel Xeon Platinum 8259CL).", "pydefect, finite-size charge corrections, 10 runs: 2 to 3 s each on 4 vCPUs (Intel Xeon), summing to 26 s.", "Its runs, timed or not, include those on the perfect crystal, and any on an element, but not those behind its hull of competing phases."]}}